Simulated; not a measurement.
{"material": "amorphous W₆₀B₄₀", "nominal_atomic_percent": {"B": 40.0, "W": 60.0}, "how_its_cells_were_made": "The learned potential PET-MAD-S 1.6 cooled 6 melts of about 100 atoms (starting temperature 4500 K) at 120 K/ps, with its pressure corrected to DFT's, to 45% of their starting temperature, and then to 300 K in a few ps. VASP, in r²SCAN at one k-point, without spin, then relaxed each glass's atoms and volume at 0 K. So fast a quench leaves more disorder than a real glass has, and the composition may really crystallise or unmix.", "cells": 6, "density": {"method": "The volume that VASP's r²SCAN gave after the learned potential's quench.", "known_error": "Against 31 measured amorphous metals it was 3% high on average, and its root-mean-square error in a change was 9%.", "g_per_cm3": 15.7}, "resistivity": {"method": "Calculated by the Kubo–Greenwood formula, in r²SCAN without spin, by our plane-wave PAW DFT code, at 500 eV on a shifted 3×3×3 mesh. The formula's delta function is broadened to a half-width of 0.1 eV at 1/e of its height. The cells' conductivities are averaged over the axes and then over the cells. The structure is VASP's relaxed one, with no thermal motion, so the temperature enters only by the Fermi function. Spin–orbit coupling, localisation beyond the cell, and a real sample's impurities, voids and surfaces are left out.", "known_error": "It narrowly missed our bar on 93 measured amorphous metals with under 40% of Mn, Fe and Co. It was about 10% low on average, and the root-mean-square error of the logarithm was 26% (32% among films), against 53% for one constant. By a split made afterwards, the 71 that are based on transition metals give 21% against 28%, with 83% of clearly different pairs in the right order, where our bar is 85%. All ten that measure over 300 µΩ cm came out at 0.4 to 0.7 of that. Only one of the 93 held nitrogen, and none was a boride or phosphide of an early transition metal.", "numerical_tests": "In tests on other cells, a 4×4×4 mesh moved seven resistivities by −2 to +7%. In PBEsol, 200 atoms moved three glasses' by about 1%, and raised a better conductor's by 19%. Our own sum on VASP's matrix elements agreed within 3% in three cells, in r²SCAN and PBEsol.", "cautions": ["Some of these results are doubtful; see the notes after them."], "at_300_k_microohm_cm": 163.0, "its_standard_error_over_the_cells": 5.0, "by_cell_microohm_cm": {"1": 183.0, "2": 170.0, "3": 145.0, "4": 166.0, "5": 157.0, "6": 166.0}, "at_other_broadenings_microohm_cm": {"0.05 eV": 168.0, "0.2 eV": 160.0, "0.4 eV": 153.0}, "notes_on_the_results": {"cautions": ["In cells 1, 2 and 3, the program found no broadening at which the conductivity is level at 300 K.", "Among the checked alloys that were calculated at 100 to 200 µΩ cm, one constant did as well as this method (22%), so a small difference from another such alloy may not be real."]}}, "thermal_conductivity": {"method": "The electrons' part is from the same Kubo–Greenwood sums, in r²SCAN without spin, by our plane-wave PAW DFT code. The vibrations' part is by the harmonic theory of Allen and Feldman, in r²SCAN without spin, by our plane-wave PAW DFT code. That relaxed the atoms of cells 1 and 2 again, and found the force constants by perturbation theory, at 500 eV and Γ with the levels smeared by 0.2 eV. They were interpolated to 4×4×4 wavevectors, and the theory's delta function was given a standard deviation of 0.61 to 0.62 meV. The structure is frozen at every temperature. Anharmonicity and the long free paths of sound waves are left out.", "known_error": "It failed our check on 17 totals from laboratories, with a root-mean-square error of the logarithm of 44%, against 42% for a guess from one resistivity for all. Without one paper's three Fe–Sn films, whose values are indirect, those are 27 and 39%. By a split made afterwards, the seven non-magnetic ones, all bulk glasses of Zr or Pd, give 9 and 15%, but are too few to judge by. The electrons' part has the resistivity's error. In five non-magnetic glasses the vibrations' part was 0.4 to 0.8 of what the measured total leaves after the Wiedemann–Franz law. Only room temperature was compared.", "total_at_300_k_w_per_m_k": 4.9, "electrons_part_at_300_k_w_per_m_k": 4.36, "their_lorenz_number_v2_per_k2": 2.38e-08, "vibrations_part_at_300_k_w_per_m_k": 0.54, "total_by_temperature_w_per_m_k": {"100 K": 1.93, "150 K": 2.71, "200 K": 3.46, "250 K": 4.18, "300 K": 4.9, "400 K": 6.32, "500 K": 7.76, "600 K": 9.25}}, "thermopower": {"method": "The same Kubo–Greenwood sums, in r²SCAN without spin, by our plane-wave PAW DFT code.", "known_error": "It isn't converged in the mesh or the broadening, and halving or doubling that flipped its sign in about a third of 270 alloys. In three papers' nine glasses, eight of them based on Ca or Ga, its sign was right, and its root-mean-square error was 4 µV/K, against 6 for guessing zero. It didn't follow their changes with composition.", "at_300_k_microvolt_per_k": 2.0, "its_standard_error_over_the_cells": 3.0, "at_other_broadenings_microvolt_per_k": {"0.05 eV": 2.2, "0.2 eV": -0.2}}, "density_of_states": {"method": "Our sums over the same levels, in r²SCAN without spin, by our plane-wave PAW DFT code, each broadened by exp(−x²/s²) with s = 0.15 eV, and counting both spins.", "known_error": "It wasn't checked against measurements. A measured Sommerfeld coefficient is larger than the bare one, by the electrons' coupling to vibrations and spins.", "at_the_fermi_level_per_ev_and_atom": 0.4, "bare_sommerfeld_coefficient_mj_per_k2_and_mole_of_atoms": 0.95, "by_depth_below_the_fermi_level_per_ev_and_atom": {"0.5 eV": 0.42, "1 eV": 0.46, "1.5 eV": 0.54, "2 eV": 0.62, "2.5 eV": 0.68, "3 eV": 0.74, "3.5 eV": 0.76, "4 eV": 0.74, "4.5 eV": 0.69, "5 eV": 0.57, "5.5 eV": 0.46, "6 eV": 0.38, "6.5 eV": 0.35, "7 eV": 0.29, "7.5 eV": 0.21, "8 eV": 0.2}}, "thermodynamics": {"method": "Our harmonic sums over the modes of cells 1 and 2, in r²SCAN without spin, by our plane-wave PAW DFT code, at constant volume and with no part for electrons or spins.", "known_error": "They weren't checked against measurements. They leave out anharmonicity, expansion, the glass transition and the configurational entropy.", "heat_capacity_j_per_g_k": {"100 K": 0.0975, "150 K": 0.127, "200 K": 0.148, "250 K": 0.164, "300 K": 0.175, "400 K": 0.19, "500 K": 0.199, "600 K": 0.204}, "vibrational_entropy_at_300_k_j_per_k_and_mole_of_atoms": 25.4, "zero_point_energy_mev_per_atom": 57.2}, "run_times": ["r²SCAN ground state and Kubo–Greenwood sums in our DFT code, 6 runs (100 atoms): 105 to 131 s each on 16 vCPUs (AMD EPYC).", "r²SCAN relaxation, perturbation theory and Allen–Feldman sums in our DFT code, 2 runs (100 atoms): 429 to 433 s each on 16 vCPUs (AMD EPYC)."]}